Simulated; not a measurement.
{"material": "amorphous Sc₀.₆Al₀.₄O₀.₉₁N₀.₃₉ on 4H-SiC", "family": "amorphous insulators on GaN and silicon carbide", "design": {"channel": "4H-SiC", "host": "Sc", "guest": "Al", "share": 0.4, "nitrogen": 0.3}, "what": "one periodic stack of amorphous Sc₀.₆Al₀.₄O₀.₉₁N₀.₃₉ and 4H-SiC(0001), with two interfaces", "formula": "Al19Sc29C120H24N22O51Si120", "method": "Quenched from the melt with the learned potential PET-MAD, and partly relaxed in r²SCAN with the channel's inner planes held. The barriers use this stack's line-up, HSE06 edges for the channel, and dielectric-dependent PBE0 edges for the vibrating glass. The channel is two mirrored halves, whose backs are capped with hydrogen and face each other across a gap.", "check_against_measurements": {"summary": "Barriers for holes were compared with 18 photoemission values from three groups, mostly of simple oxides on GaN. A change of insulator within one group's values was 0.63 eV off, against 1.03 eV for predicting no change, but among the metal oxides alone it was hardly better than predicting no change. Barriers for electrons failed the same check (1.6 eV off, no better than no change), and oxynitrides, the interface's own dipole and the other properties are unchecked.", "properties": {"barrier for holes": {"bar": "missed, with an error in a change of 0.63 eV, where 0.5 was allowed and predicting no change gives 1.03", "least_change_taken_as_resolved": "0.65 eV"}}, "failed": {"barrier for electrons": "an error in a change of 1.63 eV, against a bar of 0.50 and 1.60 for predicting no change"}}, "known_limit": "Against 12 measured cases on GaN and SiC, ten of this method's conduction edges were within about 0.8 eV, as often high as low. MgO's was about 3 eV too low, and that of an oxide of Al and Ti 1.5 eV too high. So a change in the barrier for electrons between insulators was no better than predicting none.", "caveats": ["By our own rule, a cell is partly crystallised if its cations' strongest Bragg peak is over half a perfect crystal's. Glassy ones have 0.15 to 0.4 of it, and some lie between.", "The hybrid's gaps of these glasses can miss those of real films by about 2 eV either way. Silica's is 9.9 eV against a measured 8.9 (Afanas'ev and Stesmans, 2000), and MgO's barriers on GaN are 2.3 eV for holes and 0.1 for electrons, against a measured 1.2 and 2.8 (Supardan and colleagues, 2019)."], "quench_ps": 13.8, "partly_crystallised": false, "strongest_bragg_peak_of_the_cations": 0.261, "barriers_ev": {"electrons": 1.357, "holes": 0.206}, "r2scan_gap_at_one_k_point_ev": 1.435, "largest_force_left_ev_angstrom": 0.111, "structure_from_learned_potential": {"lattice_angstrom": [[9.228, 5.328, 0.0], [-9.228, 5.328, 0.0], [0.0, 0.0, 45.848]], "sites_fractional": [["Si", 0.9987, 0.5065, 0.5974], ["Si", 0.163, 0.8354, 0.5975], ["Si", 0.996, 0.003, 0.5972], ["Si", 0.1653, 0.3369, 0.5973], ["Si", 0.3311, 0.6712, 0.5972], ["Si", 0.3272, 0.1677, 0.5988], ["Si", 0.4933, 0.502, 0.5982], ["Si", 0.6668, 0.8365, 0.5984], ["Si", 0.4982, 0.0021, 0.5972], ["Si", 0.6633, 0.3364, 0.5978], ["Si", 0.8275, 0.6696, 0.5983], ["Si", 0.8272, 0.1665, 0.5969], ["C", 0.1651, 0.6703, 0.5836], ["C", 0.3306, 0.0026, 0.5845], ["C", 0.1625, 0.1689, 0.584], ["C", 0.3298, 0.5027, 0.5838], ["C", 0.5, 0.8357, 0.5842], ["C", 0.4954, 0.3353, 0.5851], ["C", 0.6617, 0.6673, 0.5847], ["C", 0.8307, 0.0018, 0.5836], ["C", 0.6632, 0.1697, 0.5836], ["C", 0.8306, 0.5042, 0.5842], ["C", 0.9954, 0.8352, 0.5846], ["C", 0.9974, 0.3361, 0.585], ["Si", 0.1664, 0.6673, 0.5426], ["Si", 0.333, 0.0006, 0.543], ["Si", 0.1659, 0.167, 0.5427], ["Si", 0.3329, 0.5003, 0.5426], ["Si", 0.5003, 0.8336, 0.5429], ["Si", 0.4991, 0.3336, 0.5432], ["Si", 0.6657, 0.6666, 0.543], ["Si", 0.8328, 0.0002, 0.5425], ["Si", 0.6659, 0.1672, 0.5426], ["Si", 0.8328, 0.501, 0.5429], ["Si", 0.999, 0.8334, 0.5429], ["Si", 0.9997, 0.3338, 0.543], ["C", 0.1667, 0.5, 0.5292], ["C", 0.3333, 0.8333, 0.5292], ["C", 0.1667, 1.0, 0.5292], ["C", 0.3333, 0.3333, 0.5292], ["C", 0.5, 0.6667, 0.5292], ["C", 0.5, 0.1667, 0.5292], ["C", 0.6667, 0.5, 0.5292], ["C", 0.8333, 0.8333, 0.5292], ["C", 0.6667, 1.0, 0.5292], ["C", 0.8333, 0.3333, 0.5292], ["C", 0.0, 0.6667, 0.5292], ["C", 0.0, 0.1667, 0.5292], ["Si", 0.1667, 0.5, 0.4879], ["Si", 0.3333, 0.8333, 0.4879], ["Si", 0.1667, 1.0, 0.4879], ["Si", 0.3333, 0.3333, 0.4879], ["Si", 0.5, 0.6667, 0.4879], ["Si", 0.5, 0.1667, 0.4879], ["Si", 0.6667, 0.5, 0.4879], ["Si", 0.8333, 0.8333, 0.4879], ["Si", 0.6667, 1.0, 0.4879], ["Si", 0.8333, 0.3333, 0.4879], ["Si", 0.0, 0.6667, 0.4879], ["Si", 0.0, 0.1667, 0.4879], ["C", 0.1667, 0.6667, 0.4741], ["C", 0.3333, 0.0, 0.4741], ["C", 0.1667, 0.1667, 0.4741], ["C", 0.3333, 0.5, 0.4741], ["C", 0.5, 0.8333, 0.4741], ["C", 0.5, 0.3333, 0.4741], ["C", 0.6667, 0.6667, 0.4741], ["C", 0.8333, 0.0, 0.4741], ["C", 0.6667, 0.1667, 0.4741], ["C", 0.8333, 0.5, 0.4741], ["C", 0.0, 0.8333, 0.4741], ["C", 0.0, 0.3333, 0.4741], ["Si", 0.1667, 0.6667, 0.433], ["Si", 0.3333, 0.0, 0.433], ["Si", 0.1667, 0.1667, 0.433], ["Si", 0.3333, 0.5, 0.433], ["Si", 0.5, 0.8333, 0.433], ["Si", 0.5, 0.3333, 0.433], ["Si", 0.6667, 0.6667, 0.433], ["Si", 0.8333, 0.0, 0.433], ["Si", 0.6667, 0.1667, 0.433], ["Si", 0.8333, 0.5, 0.433], ["Si", 0.0, 0.8333, 0.433], ["Si", 0.0, 0.3333, 0.433], ["C", 1.0, 0.5, 0.4194], ["C", 0.1667, 0.8333, 0.4194], ["C", 0.0, 0.0, 0.4194], ["C", 0.1667, 0.3333, 0.4194], ["C", 0.3333, 0.6667, 0.4194], ["C", 0.3333, 0.1667, 0.4194], ["C", 0.5, 0.5, 0.4194], ["C", 0.6667, 0.8333, 0.4194], ["C", 0.5, 1.0, 0.4194], ["C", 0.6667, 0.3333, 0.4194], ["C", 0.8333, 0.6667, 0.4194], ["C", 0.8333, 0.1667, 0.4194], ["Si", 1.0, 0.5, 0.3781], ["Si", 0.1667, 0.8333, 0.3781], ["Si", 0.0, 0.0, 0.3781], ["Si", 0.1667, 0.3333, 0.3781], ["Si", 0.3333, 0.6667, 0.3781], ["Si", 0.3333, 0.1667, 0.3781], ["Si", 0.5, 0.5, 0.3781], ["Si", 0.6667, 0.8333, 0.3781], ["Si", 0.5, 1.0, 0.3781], ["Si", 0.6667, 0.3333, 0.3781], ["Si", 0.8333, 0.6667, 0.3781], ["Si", 0.8333, 0.1667, 0.3781], ["C", 0.1667, 0.6667, 0.3643], ["C", 0.3333, 0.0, 0.3643], ["C", 0.1667, 0.1667, 0.3643], ["C", 0.3333, 0.5, 0.3643], ["C", 0.5, 0.8333, 0.3643], ["C", 0.5, 0.3333, 0.3643], ["C", 0.6667, 0.6667, 0.3643], ["C", 0.8333, 0.0, 0.3643], ["C", 0.6667, 0.1667, 0.3643], ["C", 0.8333, 0.5, 0.3643], ["C", 0.0, 0.8333, 0.3643], ["C", 0.0, 0.3333, 0.3643], ["H", 0.1667, 0.6667, 0.341], ["H", 0.3333, 0.0, 0.341], ["H", 0.1667, 0.1667, 0.341], ["H", 0.3333, 0.5, 0.341], ["H", 0.5, 0.8333, 0.341], ["H", 0.5, 0.3333, 0.341], ["H", 0.6667, 0.6667, 0.341], ["H", 0.8333, 0.0, 0.341], ["H", 0.6667, 0.1667, 0.341], ["H", 0.8333, 0.5, 0.341], ["H", 0.0, 0.8333, 0.341], ["H", 0.0, 0.3333, 0.341], ["Si", 0.9997, 0.5008, 0.9986], ["Si", 0.1682, 0.8386, 0.0004], ["Si", 0.9992, 0.9997, 0.9993], ["Si", 0.1687, 0.3351, 0.9975], ["Si", 0.3352, 0.6678, 0.0076], ["Si", 0.3302, 0.1665, 0.0018], ["Si", 0.5037, 0.5034, 0.0012], ["Si", 0.6693, 0.8341, 0.9982], ["Si", 0.501, 0.0037, 0.9984], ["Si", 0.6611, 0.329, 0.0004], ["Si", 0.8339, 0.6627, 0.9977], ["Si", 0.8322, 0.1699, 0.9975], ["C", 0.1672, 0.6695, 0.013], ["C", 0.3346, 0.0016, 0.0138], ["C", 0.1654, 0.168, 0.0137], ["C", 0.3352, 0.5006, 0.0137], ["C", 0.5021, 0.8363, 0.0127], ["C", 0.4974, 0.3339, 0.0144], ["C", 0.6696, 0.6686, 0.0133], ["C", 0.8328, 0.0018, 0.0121], ["C", 0.6653, 0.1657, 0.0137], ["C", 0.8317, 0.4967, 0.0129], ["C", 0.9991, 0.8316, 0.0132], ["C", 0.0021, 0.3355, 0.0127], ["Si", 0.1658, 0.6669, 0.0555], ["Si", 0.3336, 0.0007, 0.0551], ["Si", 0.1657, 0.1668, 0.0548], ["Si", 0.3333, 0.4992, 0.0557], ["Si", 0.5015, 0.8348, 0.0552], ["Si", 0.4998, 0.3334, 0.0554], ["Si", 0.6682, 0.6675, 0.0545], ["Si", 0.8336, 0.0006, 0.054], ["Si", 0.667, 0.1668, 0.0546], ["Si", 0.8329, 0.4989, 0.0544], ["Si", 0.9994, 0.833, 0.0545], ["Si", 0.9996, 0.3329, 0.054], ["C", 0.1667, 0.5, 0.0685], ["C", 0.3333, 0.8333, 0.0685], ["C", 0.1667, 1.0, 0.0685], ["C", 0.3333, 0.3333, 0.0685], ["C", 0.5, 0.6667, 0.0685], ["C", 0.5, 0.1667, 0.0685], ["C", 0.6667, 0.5, 0.0685], ["C", 0.8333, 0.8333, 0.0685], ["C", 0.6667, 1.0, 0.0685], ["C", 0.8333, 0.3333, 0.0685], ["C", 0.0, 0.6667, 0.0685], ["C", 0.0, 0.1667, 0.0685], ["Si", 0.1667, 0.5, 0.1098], ["Si", 0.3333, 0.8333, 0.1098], ["Si", 0.1667, 1.0, 0.1098], ["Si", 0.3333, 0.3333, 0.1098], ["Si", 0.5, 0.6667, 0.1098], ["Si", 0.5, 0.1667, 0.1098], ["Si", 0.6667, 0.5, 0.1098], ["Si", 0.8333, 0.8333, 0.1098], ["Si", 0.6667, 1.0, 0.1098], ["Si", 0.8333, 0.3333, 0.1098], ["Si", 0.0, 0.6667, 0.1098], ["Si", 0.0, 0.1667, 0.1098], ["C", 0.1667, 0.6667, 0.1236], ["C", 0.3333, 0.0, 0.1236], ["C", 0.1667, 0.1667, 0.1236], ["C", 0.3333, 0.5, 0.1236], ["C", 0.5, 0.8333, 0.1236], ["C", 0.5, 0.3333, 0.1236], ["C", 0.6667, 0.6667, 0.1236], ["C", 0.8333, 0.0, 0.1236], ["C", 0.6667, 0.1667, 0.1236], ["C", 0.8333, 0.5, 0.1236], ["C", 0.0, 0.8333, 0.1236], ["C", 0.0, 0.3333, 0.1236], ["Si", 0.1667, 0.6667, 0.1648], ["Si", 0.3333, 0.0, 0.1648], ["Si", 0.1667, 0.1667, 0.1648], ["Si", 0.3333, 0.5, 0.1648], ["Si", 0.5, 0.8333, 0.1648], ["Si", 0.5, 0.3333, 0.1648], ["Si", 0.6667, 0.6667, 0.1648], ["Si", 0.8333, 0.0, 0.1648], ["Si", 0.6667, 0.1667, 0.1648], ["Si", 0.8333, 0.5, 0.1648], ["Si", 0.0, 0.8333, 0.1648], ["Si", 0.0, 0.3333, 0.1648], ["C", 1.0, 0.5, 0.1784], ["C", 0.1667, 0.8333, 0.1784], ["C", 0.0, 0.0, 0.1784], ["C", 0.1667, 0.3333, 0.1784], ["C", 0.3333, 0.6667, 0.1784], ["C", 0.3333, 0.1667, 0.1784], ["C", 0.5, 0.5, 0.1784], ["C", 0.6667, 0.8333, 0.1784], ["C", 0.5, 1.0, 0.1784], ["C", 0.6667, 0.3333, 0.1784], ["C", 0.8333, 0.6667, 0.1784], ["C", 0.8333, 0.1667, 0.1784], ["Si", 1.0, 0.5, 0.2197], ["Si", 0.1667, 0.8333, 0.2197], ["Si", 0.0, 0.0, 0.2197], ["Si", 0.1667, 0.3333, 0.2197], ["Si", 0.3333, 0.6667, 0.2197], ["Si", 0.3333, 0.1667, 0.2197], ["Si", 0.5, 0.5, 0.2197], ["Si", 0.6667, 0.8333, 0.2197], ["Si", 0.5, 1.0, 0.2197], ["Si", 0.6667, 0.3333, 0.2197], ["Si", 0.8333, 0.6667, 0.2197], ["Si", 0.8333, 0.1667, 0.2197], ["C", 0.1667, 0.6667, 0.2334], ["C", 0.3333, 0.0, 0.2334], ["C", 0.1667, 0.1667, 0.2334], ["C", 0.3333, 0.5, 0.2334], ["C", 0.5, 0.8333, 0.2334], ["C", 0.5, 0.3333, 0.2334], ["C", 0.6667, 0.6667, 0.2334], ["C", 0.8333, 0.0, 0.2334], ["C", 0.6667, 0.1667, 0.2334], ["C", 0.8333, 0.5, 0.2334], ["C", 0.0, 0.8333, 0.2334], ["C", 0.0, 0.3333, 0.2334], ["H", 0.1667, 0.6667, 0.2568], ["H", 0.3333, 0.0, 0.2568], ["H", 0.1667, 0.1667, 0.2568], ["H", 0.3333, 0.5, 0.2568], ["H", 0.5, 0.8333, 0.2568], ["H", 0.5, 0.3333, 0.2568], ["H", 0.6667, 0.6667, 0.2568], ["H", 0.8333, 0.0, 0.2568], ["H", 0.6667, 0.1667, 0.2568], ["H", 0.8333, 0.5, 0.2568], ["H", 0.0, 0.8333, 0.2568], ["H", 0.0, 0.3333, 0.2568], ["Al", 0.4793, 0.3289, 0.9487], ["Sc", 0.8162, 0.3811, 0.835], ["N", 0.1242, 0.1534, 0.6904], ["N", 0.771, 0.2822, 0.7564], ["Al", 0.8963, 0.5568, 0.9359], ["Sc", 0.4955, 0.0594, 0.7185], ["O", 0.7915, 0.5448, 0.8506], ["N", 0.7529, 0.9934, 0.7919], ["O", 0.0655, 0.3721, 0.794], ["Sc", 0.9679, 0.4553, 0.7682], ["N", 0.8583, 0.7892, 0.8038], ["Sc", 0.6678, 0.4509, 0.8873], ["O", 0.822, 0.1823, 0.8517], ["N", 0.8316, 0.1893, 0.9606], ["N", 0.082, 0.7938, 0.8485], ["Sc", 0.9333, 0.9554, 0.7691], ["O", 0.4723, 0.8644, 0.6895], ["O", 0.182, 0.8546, 0.9638], ["Sc", 0.2736, 0.711, 0.7188], ["O", 0.7642, 0.6816, 0.9011], ["Al", 0.2872, 0.0155, 0.7619], ["O", 0.5791, 0.0301, 0.9005], ["O", 0.2114, 0.314, 0.8812], ["O", 0.1598, 0.0096, 0.9102], ["O", 0.6265, 0.9816, 0.7408], ["N", 0.7819, 0.9496, 0.6874], ["O", 0.6325, 0.8917, 0.8599], ["O", 0.3284, 0.6647, 0.6329], ["O", 0.4316, 0.7007, 0.7436], ["Al", 0.6381, 0.0765, 0.8631], ["O", 0.1831, 0.3413, 0.6344], ["O", 0.1562, 0.8276, 0.633], ["O", 0.9945, 0.5129, 0.6332], ["N", 0.8215, 0.4994, 0.6856], ["Al", 0.7046, 0.6671, 0.7779], ["N", 0.0164, 0.5174, 0.9611], ["N", 0.6656, 0.4999, 0.7563], ["O", 0.4986, 0.0161, 0.8342], ["O", 0.8124, 0.1606, 0.6324], ["Sc", 0.5413, 0.8558, 0.7801], ["O", 0.5022, 0.4927, 0.965], ["O", 0.0555, 0.3808, 0.9126], ["Al", 0.115, 0.26, 0.7733], ["O", 0.5435, 0.6618, 0.7891], ["N", 0.1771, 0.3488, 0.9608], ["Sc", 0.2998, 0.8391, 0.8274], ["O", 0.6138, 0.2952, 0.8072], ["Sc", 0.7788, 0.6308, 0.718], ["Sc", 0.6446, 0.4935, 0.6617], ["O", 0.3032, 0.1648, 0.6339], ["Sc", 0.1403, 0.9732, 0.7034], ["Al", 0.361, 0.5742, 0.7744], ["Al", 0.0061, 0.3401, 0.9491], ["O", 0.3256, 0.8927, 0.7422], ["O", 0.1628, 0.7551, 0.6886], ["Al", 0.8436, 0.8696, 0.6582], ["O", 0.6188, 0.2557, 0.8631], ["O", 0.3269, 0.1634, 0.9643], ["O", 0.661, 0.175, 0.6876], ["O", 0.3563, 0.6522, 0.9217], ["Sc", 0.4798, 0.8141, 0.8912], ["N", 0.9544, 0.549, 0.8039], ["O", 0.6621, 0.8219, 0.963], ["Al", 0.9182, 0.6774, 0.8242], ["Sc", 0.1919, 0.6911, 0.9381], ["N", 0.9516, 0.2911, 0.6896], ["Sc", 0.7997, 0.945, 0.8325], ["Sc", 0.2736, 0.4313, 0.9206], ["N", 0.9642, 0.1553, 0.7444], ["N", 0.0501, 0.4841, 0.854], ["Sc", 0.6108, 0.8006, 0.7152], ["O", 0.6698, 0.3467, 0.6335], ["N", 0.4489, 0.1932, 0.7483], ["Sc", 0.1471, 0.3787, 0.7131], ["Al", 0.1573, 0.1697, 0.6517], ["O", 0.0176, 0.9983, 0.9642], ["Sc", 0.3288, 0.8912, 0.6616], ["Al", 0.7845, 0.1159, 0.7606], ["Sc", 0.6798, 0.6742, 0.9407], ["O", 0.4787, 0.506, 0.6349], ["O", 0.3415, 0.0403, 0.6886], ["Al", 0.6227, 0.3137, 0.7691], ["O", 0.7635, 0.7873, 0.7446], ["N", 0.4584, 0.3614, 0.911], ["Al", 0.492, 0.1797, 0.833], ["O", 0.4988, 0.9935, 0.6328], ["O", 0.6215, 0.3085, 0.9649], ["Sc", 0.1273, 0.0033, 0.8269], ["O", 0.8191, 0.6791, 0.6351], ["O", 0.9428, 0.8155, 0.6834], ["N", 0.0462, 0.6811, 0.9092], ["N", 0.2982, 0.6738, 0.8011], ["Sc", 0.9927, 0.6725, 0.6629], ["O", 0.0911, 0.5238, 0.7322], ["O", 0.9779, 0.9858, 0.8582], ["Sc", 0.8193, 0.3378, 0.7125], ["Al", 0.166, 0.0038, 0.9479], ["Sc", 0.8461, 0.3368, 0.6557], ["Al", 0.9377, 0.1155, 0.7027], ["Sc", 0.6595, 0.163, 0.9373], ["O", 0.0881, 0.1153, 0.7965], ["Sc", 0.9808, 0.8304, 0.8871], ["O", 0.2675, 0.9724, 0.7992], ["O", 0.6899, 0.8497, 0.6341], ["Sc", 0.0206, 0.3014, 0.873], ["Sc", 0.2954, 0.1934, 0.8866], ["Sc", 0.6572, 0.0076, 0.6631], ["O", 0.3244, 0.1533, 0.8454], ["Al", 0.3264, 0.5195, 0.6515], ["O", 0.3041, 0.7651, 0.8699], ["O", 0.7678, 0.398, 0.9166], ["N", 0.2841, 0.3964, 0.7551], ["O", 0.1139, 0.9691, 0.7464], ["Al", 0.1088, 0.6588, 0.8727], ["N", 0.8287, 0.6479, 0.9609], ["O", 0.2886, 0.5327, 0.6876], ["N", 0.5921, 0.5679, 0.6983], ["Al", 0.1199, 0.531, 0.8166], ["O", 0.5048, 0.0079, 0.9632], ["O", 0.9963, 0.0112, 0.6341], ["Sc", 0.4606, 0.3929, 0.7345]]}, "structure_after_r2scan": {"lattice_angstrom": [[9.228, 5.328, 0.0], [-9.228, 5.328, 0.0], [0.0, 0.0, 45.848]], "sites_fractional": [["Si", 0.9992, 0.5022, 0.5975], ["Si", 0.1648, 0.8325, 0.598], ["Si", 0.9976, 0.0004, 0.5971], ["Si", 0.1662, 0.3338, 0.5973], ["Si", 0.3321, 0.668, 0.5974], ["Si", 0.329, 0.1653, 0.599], ["Si", 0.4952, 0.4995, 0.5982], ["Si", 0.6685, 0.8335, 0.5983], ["Si", 0.4997, 0.9989, 0.5977], ["Si", 0.6646, 0.3329, 0.598], ["Si", 0.8291, 0.6668, 0.5983], ["Si", 0.8284, 0.163, 0.597], ["C", 0.1659, 0.6674, 0.5838], ["C", 0.3322, 0.0002, 0.5849], ["C", 0.164, 0.1665, 0.584], ["C", 0.331, 0.5002, 0.5839], ["C", 0.5009, 0.8327, 0.5843], ["C", 0.4969, 0.3329, 0.5852], ["C", 0.6633, 0.6648, 0.5846], ["C", 0.8322, 0.9993, 0.5835], ["C", 0.6642, 0.1667, 0.5837], ["C", 0.8316, 0.5015, 0.5843], ["C", 0.9973, 0.8329, 0.5847], ["C", 0.9984, 0.333, 0.5849], ["Si", 0.1666, 0.6668, 0.5428], ["Si", 0.3333, 0.0002, 0.5433], ["Si", 0.166, 0.1665, 0.5428], ["Si", 0.333, 0.5, 0.5427], ["Si", 0.5004, 0.8331, 0.543], ["Si", 0.4994, 0.3331, 0.5434], ["Si", 0.6659, 0.6661, 0.5431], ["Si", 0.833, 0.9998, 0.5426], ["Si", 0.6659, 0.1666, 0.5428], ["Si", 0.8329, 0.5006, 0.5431], ["Si", 0.9993, 0.8329, 0.5431], ["Si", 0.9998, 0.3332, 0.5431], ["C", 0.1667, 0.5, 0.5292], ["C", 0.3333, 0.8333, 0.5292], ["C", 0.1667, 1.0, 0.5292], ["C", 0.3333, 0.3333, 0.5292], ["C", 0.5, 0.6667, 0.5292], ["C", 0.5, 0.1667, 0.5292], ["C", 0.6667, 0.5, 0.5292], ["C", 0.8333, 0.8333, 0.5292], ["C", 0.6667, 1.0, 0.5292], ["C", 0.8333, 0.3333, 0.5292], ["C", 0.0, 0.6667, 0.5292], ["C", 0.0, 0.1667, 0.5292], ["Si", 0.1667, 0.5, 0.4879], ["Si", 0.3333, 0.8333, 0.4879], ["Si", 0.1667, 1.0, 0.4879], ["Si", 0.3333, 0.3333, 0.4879], ["Si", 0.5, 0.6667, 0.4879], ["Si", 0.5, 0.1667, 0.4879], ["Si", 0.6667, 0.5, 0.4879], ["Si", 0.8333, 0.8333, 0.4879], ["Si", 0.6667, 1.0, 0.4879], ["Si", 0.8333, 0.3333, 0.4879], ["Si", 0.0, 0.6667, 0.4879], ["Si", 0.0, 0.1667, 0.4879], ["C", 0.1667, 0.6667, 0.4741], ["C", 0.3333, 0.0, 0.4741], ["C", 0.1667, 0.1667, 0.4741], ["C", 0.3333, 0.5, 0.4741], ["C", 0.5, 0.8333, 0.4741], ["C", 0.5, 0.3333, 0.4741], ["C", 0.6667, 0.6667, 0.4741], ["C", 0.8333, 0.0, 0.4741], ["C", 0.6667, 0.1667, 0.4741], ["C", 0.8333, 0.5, 0.4741], ["C", 0.0, 0.8333, 0.4741], ["C", 0.0, 0.3333, 0.4741], ["Si", 0.1667, 0.6667, 0.433], ["Si", 0.3333, 0.0, 0.433], ["Si", 0.1667, 0.1667, 0.433], ["Si", 0.3333, 0.5, 0.433], ["Si", 0.5, 0.8333, 0.433], ["Si", 0.5, 0.3333, 0.433], ["Si", 0.6667, 0.6667, 0.433], ["Si", 0.8333, 0.0, 0.433], ["Si", 0.6667, 0.1667, 0.433], ["Si", 0.8333, 0.5, 0.433], ["Si", 0.0, 0.8333, 0.433], ["Si", 0.0, 0.3333, 0.433], ["C", 1.0, 0.5, 0.4194], ["C", 0.1667, 0.8333, 0.4194], ["C", 0.0, 0.0, 0.4194], ["C", 0.1667, 0.3333, 0.4194], ["C", 0.3333, 0.6667, 0.4194], ["C", 0.3333, 0.1667, 0.4194], ["C", 0.5, 0.5, 0.4194], ["C", 0.6667, 0.8333, 0.4194], ["C", 0.5, 1.0, 0.4194], ["C", 0.6667, 0.3333, 0.4194], ["C", 0.8333, 0.6667, 0.4194], ["C", 0.8333, 0.1667, 0.4194], ["Si", 1.0, 0.5, 0.3781], ["Si", 0.1667, 0.8333, 0.3781], ["Si", 0.0, 0.0, 0.3781], ["Si", 0.1667, 0.3333, 0.3781], ["Si", 0.3333, 0.6667, 0.3781], ["Si", 0.3333, 0.1667, 0.3781], ["Si", 0.5, 0.5, 0.3781], ["Si", 0.6667, 0.8333, 0.3781], ["Si", 0.5, 1.0, 0.3781], ["Si", 0.6667, 0.3333, 0.3781], ["Si", 0.8333, 0.6667, 0.3781], ["Si", 0.8333, 0.1667, 0.3781], ["C", 0.1667, 0.6667, 0.3643], ["C", 0.3333, 0.0, 0.3643], ["C", 0.1667, 0.1667, 0.3643], ["C", 0.3333, 0.5, 0.3643], ["C", 0.5, 0.8333, 0.3643], ["C", 0.5, 0.3333, 0.3643], ["C", 0.6667, 0.6667, 0.3643], ["C", 0.8333, 0.0, 0.3643], ["C", 0.6667, 0.1667, 0.3643], ["C", 0.8333, 0.5, 0.3643], ["C", 0.0, 0.8333, 0.3643], ["C", 0.0, 0.3333, 0.3643], ["H", 0.1667, 0.6667, 0.341], ["H", 0.3333, 0.0, 0.341], ["H", 0.1667, 0.1667, 0.341], ["H", 0.3333, 0.5, 0.341], ["H", 0.5, 0.8333, 0.341], ["H", 0.5, 0.3333, 0.341], ["H", 0.6667, 0.6667, 0.341], ["H", 0.8333, 0.0, 0.341], ["H", 0.6667, 0.1667, 0.341], ["H", 0.8333, 0.5, 0.341], ["H", 0.0, 0.8333, 0.341], ["H", 0.0, 0.3333, 0.341], ["Si", 0.001, 0.4992, 0.9987], ["Si", 0.17, 0.837, 0.0003], ["Si", 0.0018, 0.9984, 0.999], ["Si", 0.17, 0.3336, 0.9979], ["Si", 0.337, 0.6665, 0.0076], ["Si", 0.3315, 0.1648, 0.0016], ["Si", 0.5046, 0.5015, 0.0012], ["Si", 0.6708, 0.8317, 0.9978], ["Si", 0.5029, 0.0026, 0.9984], ["Si", 0.663, 0.3276, 0.0006], ["Si", 0.8357, 0.6612, 0.9976], ["Si", 0.8342, 0.1683, 0.9975], ["C", 0.169, 0.6683, 0.0131], ["C", 0.336, 0.0004, 0.0138], ["C", 0.1669, 0.1666, 0.0138], ["C", 0.3366, 0.4995, 0.014], ["C", 0.5038, 0.8349, 0.0126], ["C", 0.4986, 0.3323, 0.0144], ["C", 0.6707, 0.6668, 0.0133], ["C", 0.8346, 1.0, 0.0119], ["C", 0.6673, 0.1647, 0.0138], ["C", 0.8331, 0.4956, 0.0131], ["C", 0.0008, 0.8304, 0.0132], ["C", 0.0033, 0.3341, 0.013], ["Si", 0.1663, 0.6668, 0.0555], ["Si", 0.3339, 0.0006, 0.0549], ["Si", 0.1658, 0.1665, 0.0546], ["Si", 0.3336, 0.4991, 0.0557], ["Si", 0.5016, 0.8344, 0.0552], ["Si", 0.4999, 0.3331, 0.0553], ["Si", 0.6684, 0.6671, 0.0544], ["Si", 0.8339, 0.0001, 0.0537], ["Si", 0.6671, 0.1666, 0.0545], ["Si", 0.8329, 0.4984, 0.0543], ["Si", 0.9996, 0.8328, 0.0543], ["Si", 0.9996, 0.3325, 0.054], ["C", 0.1667, 0.5, 0.0685], ["C", 0.3333, 0.8333, 0.0685], ["C", 0.1667, 1.0, 0.0685], ["C", 0.3333, 0.3333, 0.0685], ["C", 0.5, 0.6667, 0.0685], ["C", 0.5, 0.1667, 0.0685], ["C", 0.6667, 0.5, 0.0685], ["C", 0.8333, 0.8333, 0.0685], ["C", 0.6667, 1.0, 0.0685], ["C", 0.8333, 0.3333, 0.0685], ["C", 0.0, 0.6667, 0.0685], ["C", 0.0, 0.1667, 0.0685], ["Si", 0.1667, 0.5, 0.1098], ["Si", 0.3333, 0.8333, 0.1098], ["Si", 0.1667, 1.0, 0.1098], ["Si", 0.3333, 0.3333, 0.1098], ["Si", 0.5, 0.6667, 0.1098], ["Si", 0.5, 0.1667, 0.1098], ["Si", 0.6667, 0.5, 0.1098], ["Si", 0.8333, 0.8333, 0.1098], ["Si", 0.6667, 1.0, 0.1098], ["Si", 0.8333, 0.3333, 0.1098], ["Si", 0.0, 0.6667, 0.1098], ["Si", 0.0, 0.1667, 0.1098], ["C", 0.1667, 0.6667, 0.1236], ["C", 0.3333, 0.0, 0.1236], ["C", 0.1667, 0.1667, 0.1236], ["C", 0.3333, 0.5, 0.1236], ["C", 0.5, 0.8333, 0.1236], ["C", 0.5, 0.3333, 0.1236], ["C", 0.6667, 0.6667, 0.1236], ["C", 0.8333, 0.0, 0.1236], ["C", 0.6667, 0.1667, 0.1236], ["C", 0.8333, 0.5, 0.1236], ["C", 0.0, 0.8333, 0.1236], ["C", 0.0, 0.3333, 0.1236], ["Si", 0.1667, 0.6667, 0.1648], ["Si", 0.3333, 0.0, 0.1648], ["Si", 0.1667, 0.1667, 0.1648], ["Si", 0.3333, 0.5, 0.1648], ["Si", 0.5, 0.8333, 0.1648], ["Si", 0.5, 0.3333, 0.1648], ["Si", 0.6667, 0.6667, 0.1648], ["Si", 0.8333, 0.0, 0.1648], ["Si", 0.6667, 0.1667, 0.1648], ["Si", 0.8333, 0.5, 0.1648], ["Si", 0.0, 0.8333, 0.1648], ["Si", 0.0, 0.3333, 0.1648], ["C", 1.0, 0.5, 0.1784], ["C", 0.1667, 0.8333, 0.1784], ["C", 0.0, 0.0, 0.1784], ["C", 0.1667, 0.3333, 0.1784], ["C", 0.3333, 0.6667, 0.1784], ["C", 0.3333, 0.1667, 0.1784], ["C", 0.5, 0.5, 0.1784], ["C", 0.6667, 0.8333, 0.1784], ["C", 0.5, 1.0, 0.1784], ["C", 0.6667, 0.3333, 0.1784], ["C", 0.8333, 0.6667, 0.1784], ["C", 0.8333, 0.1667, 0.1784], ["Si", 1.0, 0.5, 0.2197], ["Si", 0.1667, 0.8333, 0.2197], ["Si", 0.0, 0.0, 0.2197], ["Si", 0.1667, 0.3333, 0.2197], ["Si", 0.3333, 0.6667, 0.2197], ["Si", 0.3333, 0.1667, 0.2197], ["Si", 0.5, 0.5, 0.2197], ["Si", 0.6667, 0.8333, 0.2197], ["Si", 0.5, 1.0, 0.2197], ["Si", 0.6667, 0.3333, 0.2197], ["Si", 0.8333, 0.6667, 0.2197], ["Si", 0.8333, 0.1667, 0.2197], ["C", 0.1667, 0.6667, 0.2334], ["C", 0.3333, 0.0, 0.2334], ["C", 0.1667, 0.1667, 0.2334], ["C", 0.3333, 0.5, 0.2334], ["C", 0.5, 0.8333, 0.2334], ["C", 0.5, 0.3333, 0.2334], ["C", 0.6667, 0.6667, 0.2334], ["C", 0.8333, 0.0, 0.2334], ["C", 0.6667, 0.1667, 0.2334], ["C", 0.8333, 0.5, 0.2334], ["C", 0.0, 0.8333, 0.2334], ["C", 0.0, 0.3333, 0.2334], ["H", 0.1667, 0.6667, 0.2568], ["H", 0.3333, 0.0, 0.2568], ["H", 0.1667, 0.1667, 0.2568], ["H", 0.3333, 0.5, 0.2568], ["H", 0.5, 0.8333, 0.2568], ["H", 0.5, 0.3333, 0.2568], ["H", 0.6667, 0.6667, 0.2568], ["H", 0.8333, 0.0, 0.2568], ["H", 0.6667, 0.1667, 0.2568], ["H", 0.8333, 0.5, 0.2568], ["H", 0.0, 0.8333, 0.2568], ["H", 0.0, 0.3333, 0.2568], ["Al", 0.4836, 0.3259, 0.9491], ["Sc", 0.8212, 0.3675, 0.8357], ["N", 0.1329, 0.1469, 0.6906], ["N", 0.7771, 0.2623, 0.7568], ["Al", 0.9006, 0.5537, 0.936], ["Sc", 0.506, 0.0452, 0.7185], ["O", 0.8041, 0.5366, 0.851], ["N", 0.753, 0.9704, 0.792], ["O", 0.0797, 0.3551, 0.795], ["Sc", 0.9765, 0.4313, 0.7692], ["N", 0.8624, 0.7687, 0.8033], ["Sc", 0.676, 0.4442, 0.8872], ["O", 0.8292, 0.1831, 0.8538], ["N", 0.8358, 0.1888, 0.9607], ["N", 0.0929, 0.7817, 0.8478], ["Sc", 0.9422, 0.9361, 0.7682], ["O", 0.4802, 0.8511, 0.6894], ["O", 0.1845, 0.8498, 0.9638], ["Sc", 0.2768, 0.695, 0.7196], ["O", 0.772, 0.673, 0.9013], ["Al", 0.2954, 0.9992, 0.7619], ["O", 0.5878, 0.0229, 0.9012], ["O", 0.2139, 0.2993, 0.8833], ["O", 0.1676, 0.0015, 0.9101], ["O", 0.6346, 0.9633, 0.7403], ["N", 0.7886, 0.9368, 0.6871], ["O", 0.642, 0.8806, 0.8609], ["O", 0.3298, 0.6601, 0.6332], ["O", 0.4364, 0.6812, 0.743], ["Al", 0.6476, 0.0651, 0.8637], ["O", 0.1851, 0.3373, 0.6343], ["O", 0.1603, 0.8224, 0.6335], ["O", 0.9937, 0.5034, 0.6332], ["N", 0.8266, 0.4891, 0.6855], ["Al", 0.7096, 0.6478, 0.7774], ["N", 0.0194, 0.5149, 0.9614], ["N", 0.6744, 0.4824, 0.7558], ["O", 0.5063, 0.0057, 0.8357], ["O", 0.8155, 0.1541, 0.6325], ["Sc", 0.5432, 0.8363, 0.7785], ["O", 0.5036, 0.4891, 0.965], ["O", 0.064, 0.3817, 0.913], ["Al", 0.1228, 0.2416, 0.7731], ["O", 0.5492, 0.6425, 0.7886], ["N", 0.1803, 0.3487, 0.9614], ["Sc", 0.3099, 0.8261, 0.8274], ["O", 0.6204, 0.2803, 0.8074], ["Sc", 0.7854, 0.6163, 0.718], ["Sc", 0.6484, 0.4863, 0.6612], ["O", 0.3067, 0.1632, 0.6341], ["Sc", 0.1498, 0.9641, 0.7025], ["Al", 0.3668, 0.5556, 0.7744], ["Al", 0.0101, 0.339, 0.9492], ["O", 0.3388, 0.8778, 0.7433], ["O", 0.1682, 0.7395, 0.6888], ["Al", 0.8499, 0.8588, 0.6575], ["O", 0.6219, 0.2482, 0.8639], ["O", 0.329, 0.1613, 0.9643], ["O", 0.6716, 0.1658, 0.6881], ["O", 0.363, 0.6479, 0.9227], ["Sc", 0.4883, 0.8073, 0.8922], ["N", 0.9621, 0.5298, 0.8041], ["O", 0.6636, 0.8161, 0.9628], ["Al", 0.9292, 0.6629, 0.8237], ["Sc", 0.197, 0.6848, 0.9381], ["N", 0.9586, 0.2797, 0.6897], ["Sc", 0.7966, 0.9067, 0.8312], ["Sc", 0.2795, 0.426, 0.9213], ["N", 0.9701, 0.137, 0.7448], ["N", 0.0659, 0.4772, 0.8541], ["Sc", 0.6154, 0.7825, 0.7143], ["O", 0.672, 0.3401, 0.6336], ["N", 0.4567, 0.1773, 0.7481], ["Sc", 0.156, 0.3646, 0.7123], ["Al", 0.1602, 0.1652, 0.6516], ["O", 0.0228, 0.9961, 0.9641], ["Sc", 0.3345, 0.8729, 0.6617], ["Al", 0.79, 0.0955, 0.7608], ["Sc", 0.682, 0.6681, 0.9402], ["O", 0.4827, 0.5027, 0.6348], ["O", 0.3503, 0.0244, 0.6886], ["Al", 0.6308, 0.297, 0.7693], ["O", 0.7695, 0.7705, 0.7443], ["N", 0.4675, 0.3583, 0.9113], ["Al", 0.4984, 0.1681, 0.8337], ["O", 0.5025, 0.9875, 0.6331], ["O", 0.6245, 0.3056, 0.9652], ["Sc", 0.1374, 0.9909, 0.827], ["O", 0.822, 0.6747, 0.6353], ["O", 0.9514, 0.8073, 0.683], ["N", 0.053, 0.673, 0.909], ["N", 0.3074, 0.6599, 0.8007], ["Sc", 0.9988, 0.6636, 0.6627], ["O", 0.0922, 0.5056, 0.7323], ["O", 0.9785, 0.9639, 0.8568], ["Sc", 0.8329, 0.3308, 0.7135], ["Al", 0.17, 0.9992, 0.9477], ["Sc", 0.8456, 0.3266, 0.6565], ["Al", 0.9428, 0.1023, 0.7028], ["Sc", 0.6642, 0.161, 0.9373], ["O", 0.0966, 0.0952, 0.7954], ["Sc", 0.9878, 0.8194, 0.8864], ["O", 0.2783, 0.9598, 0.7994], ["O", 0.6937, 0.8432, 0.6339], ["Sc", 0.0289, 0.2954, 0.8737], ["Sc", 0.3065, 0.1864, 0.887], ["Sc", 0.6641, 0.9972, 0.6628], ["O", 0.3306, 0.1433, 0.8457], ["Al", 0.3298, 0.5137, 0.651], ["O", 0.3142, 0.757, 0.8705], ["O", 0.7739, 0.392, 0.9172], ["N", 0.2909, 0.3789, 0.7546], ["O", 0.1219, 0.9488, 0.7456], ["Al", 0.119, 0.6499, 0.8727], ["N", 0.8309, 0.6441, 0.9608], ["O", 0.2967, 0.5234, 0.6875], ["N", 0.5967, 0.554, 0.6988], ["Al", 0.1311, 0.517, 0.8166], ["O", 0.508, 0.0061, 0.9632], ["O", 0.9998, 0.0067, 0.6341], ["Sc", 0.4681, 0.3771, 0.7347]]}, "definitions": "The barrier for holes is the channel's valence edge less the insulator's, and that for electrons is the insulator's conduction edge less the channel's. By our own rule, the glass's valence edge passes over one filled level for every 20 anions, which in oxides usually puts it 0.2 to 0.7 eV under the highest, and with nitrogen can put it further. Its conduction edge passes over up to as many empty levels that are spread over fewer than ten atoms.", "run_times": ["r²SCAN and HSE06 on the channel's crystal (8 atoms): 8 s on 16 vCPUs (Intel Xeon).", "melt, quench and vibrations of the glass with PET-MAD, 6 runs (115 atoms): 2,372 to 2,706 s each on 4 vCPUs (AMD EPYC).", "r²SCAN relaxation of the glass in the DFT code, 6 runs (115 atoms): 135 to 546 s each on 16 vCPUs (AMD EPYC, Intel Xeon).", "levels of the glass in the DFT code, once with HSE06 and twice with dielectric-dependent PBE0, 6 runs (115 atoms): 209 to 285 s each on 16 vCPUs (AMD EPYC).", "melt and quench of the insulator on the channel with PET-MAD, 10 runs (289 atoms): 1,029 to 3,092 s each on 16 vCPUs (AMD EPYC, Intel Xeon).", "r²SCAN relaxation of the stack in the DFT code, 10 runs (385 atoms): 173 to 408 s each on 16 vCPUs (AMD EPYC, Intel Xeon)."]}